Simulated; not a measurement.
{"formula": "Ba2AgZn", "space_group": "Amm2", "property": "relaxed structure and formation energy", "method": {"name": "r²SCAN", "program": "dft", "known_error": "On alloys and other crystals with few anions or none in our tests, it missed measured formation enthalpies by 0.05 eV per atom and volumes by 1.5% on average. Its competing phases and elements may have used any of our builds. Put on one zero, their energies agreed within 0.13 meV per atom in nine of ten, but about one magnetic run in fifty ended in another state."}, "notes": ["A learned potential took the relaxation's first steps, and DFT finished it. No distortion of lower symmetry was looked for, except any that an order of spins or orbitals brings, so the crystal may be unstable against one.", "The hull is built from a list of measured and predicted phases of these elements, in the same method. Most of those were relaxed by a learned potential and then loosely by DFT, which in a few left the potential's cell as it was.", "In our tests the cohesive energies of 22 transition metals missed by 0.4 eV per atom on average, and a compound carries its elements' errors in proportion.", "The states at the Fermi level are averaged over about 0.1 eV.", "A label such as Ba1 counts that element's sites, in the structure's order.", "The formation energy is relative to bcc Ba, fcc Ag and hcp Zn.", "Our list of phases has no other structure of this formula, so none was compared."], "structure": {"cell": {"a": 4.938, "b": 4.764, "c": 12.247}, "sites": [["Ba", "2a", 0, 0, 0], ["Ba", "2b", 0.5, 0, 0.2812], ["Ag", "2a", 0, 0, 0.6954], ["Zn", "2b", 0.5, 0, 0.5828]], "relaxed_in": "r²SCAN", "before_relaxation": {"source": "a calculated one from the Open Quantum Materials Database", "space_group": "Amm2", "cell": {"a": 4.993, "b": 4.688, "c": 12.44}, "sites": [["Ba", "2a", 0, 0, 0], ["Ba", "2b", 0.5, 0, 0.2823], ["Ag", "2a", 0, 0, 0.7017], ["Zn", "2b", 0.5, 0, 0.5784]]}}, "values": {"formation_energy_eV_per_atom": -0.209, "energy_above_hull_meV_per_atom": 20, "cohesive_energy_eV_per_atom": 2.31, "band_gap_eV": 0.0, "states_at_fermi_level_per_eV_per_atom": 0.82, "unenhanced_sommerfeld_coefficient_mJ_per_K2_per_mol_of_atoms": 1.94, "density_g_per_cm3": 5.16, "volume_Å3_per_atom": 36.01, "magnetic_order": "none", "dimensions_of_bonding": 3, "is_polar": true, "nearest_neighbours_Å": {"Ag–Zn": 2.83, "Ba–Ag": 3.38, "Ba–Zn": 3.4}, "neighbours": {"Ba1": "3 Ag (2 at 3.38 and 1 at 3.73 Å), 4 Zn at 3.58 Å and 6 Ba (2 at 4.24 and 4 at 4.35 Å)", "Ba2": "3 Zn (2 at 3.40 and 1 at 3.69 Å), 4 Ag at 3.59 Å and 6 Ba (2 at 4.24 and 4 at 4.35 Å)", "Ag": "2 Zn at 2.83 Å (122° apart) and 7 Ba (2 at 3.38, 4 at 3.59 and 1 at 3.73 Å)", "Zn": "2 Ag at 2.83 Å (122° apart) and 7 Ba (2 at 3.40, 4 at 3.58 and 1 at 3.69 Å)"}, "lowest_mixture_of_other_formulas": [{"formula": "BaAg", "space_group": "Pnma", "share_of_atoms": 0.5, "formation_energy_eV_per_atom": -0.267, "structure_is_from": "the Materials Project"}, {"formula": "Ba2Zn3", "space_group": "Immm", "share_of_atoms": 0.312, "formation_energy_eV_per_atom": -0.215, "structure_is_from": "Alexandria"}, {"formula": "Ba2Zn", "space_group": "I4/mmm", "share_of_atoms": 0.188, "formation_energy_eV_per_atom": -0.149, "structure_is_from": "the Materials Project"}], "energy_above_that_mixture_meV_per_atom": 20}, "notes_on_the_results": {"notes": ["The relaxed crystal is itself among the listed phases, one from OQMD.", "No lower state came from starting with parallel or opposed spins."]}, "run_times": {"relaxation_and_ground_state": ["The learned potential PET-MAD, first guess at the structure, which DFT may not use (4 atoms): 15 s on 4 vCPUs (AMD EPYC).", "r²SCAN single point, 11 runs: from 8 s (4 atoms, 200 k-points, light settings) to 45 s (8 atoms, 120 k-points, spin-polarised, light settings) on 4 vCPUs (AMD EPYC), summing to 3.8 min.", "r²SCAN single point (8 atoms, 150 k-points, spin-polarised, light settings): 18 s on 16 vCPUs (AMD EPYC).", "r²SCAN relaxation (4 atoms, 270 k-points, 7 steps): 27 s on 4 vCPUs (AMD EPYC).", "r²SCAN relaxation (4 atoms, 1,440 k-points, 5 steps): 21 s on 16 vCPUs (AMD EPYC).", "r²SCAN single point with band energies (4 atoms, 320 k-points, bands at 256 k-points): 23 s on 4 vCPUs (AMD EPYC).", "Together these used 30 vCPU-minutes."]}}